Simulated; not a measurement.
{"formula": "Na3In3RuO8", "space_group": "R-3m", "property": "orbital make-up of the electronic states", "method": {"name": "r²SCAN, with Löwdin's projections of the states", "program": "our DFT code", "known_error": "In our tests on 61 crystals, our DFT code and VASP agreed within 0.05 eV on a centre and 1 point on a share nine times in ten, but another choice of orbitals often changes a share by 10 to 60% of itself, and typically moves a centre by 0.1 eV, or by 0.3 for an early metal's d and 0.7 for a metal's p."}, "notes": ["Our DFT code projects the states on free atoms' orbitals, made orthogonal by Löwdin's method, and our own script averages over energy, so counts and shares are approximate.", "A shell's centre is the mean energy of the middle 80% of its filled states, over all its element's atoms, and its marks are the means around their 10% and 90% points. Its count includes its share of the bonds, so a formally empty shell has one too.", "What a shell has below the lowest energy that is counted, as in the 2s bands of N, O and F, is left out, so its count can be short.", "Energies are from the valence-band top, and states are counted down to −12 eV, or −17 for In 5s. A shell may have gaps between its marks, so its centre is a mean and needn't be a level. Weight in a distant band can pull a mark far out, and the centre too.", "The shares of the highest filled and the lowest empty state are means over any states that are degenerate with them. Those within 0.3 eV can differ, since a flatter band nearby can outweigh that state.", "The rest of the states lies in shells that aren't named, such as most elements' outer s, or in no orbital, as between the atoms. Most metals' empty p shells aren't projected on, so their neighbours' counts and shares take in part of that weight.", "These states are calculated without spin–orbit coupling, which would split In 5p.", "The remaining notes are on the crystal's structure and ground state.", "r²SCAN can choose the wrong magnetic order, or give one to a crystal that really has none."], "caution": "The crystal's structure or ground state is in some doubt; see the notes after the results.", "structure": {"cell": {"a": 6.415, "c": 16.302}, "sites": [["Na", "9d", 0.5, 0, 0.5], ["In", "9e", 0.5, 0, 0], ["Ru", "3a", 0, 0, 0], ["O", "6c", 0, 0, 0.2628], ["O", "18h", 0.1542, 0.8458, 0.0664]], "relaxed_in": "r²SCAN", "starting_structure": "a calculated one from the Alexandria database"}, "values": {"filled_shells": {"In 5s": {"electrons_per_atom": 0.6, "centre_eV": -6.2, "lower_mark_eV": -7.1, "upper_mark_eV": -3.4}, "In 5p": {"electrons_per_atom": 0.7, "centre_eV": -4.73, "lower_mark_eV": -6.2, "upper_mark_eV": -2.9}, "Ru 4d": {"electrons_per_atom": 5.9, "centre_eV": -3.66, "lower_mark_eV": -6.6, "upper_mark_eV": -0.4}, "O 2p": {"electrons_per_atom": 5.0, "centre_eV": -3.75, "lower_mark_eV": -6.1, "upper_mark_eV": -2.2}}, "shares_within_0.3_eV_of_the_valence_band_top_percent": {"Ru 4d": 68, "O 2p": 25, "In 5s": 3, "In 5p": 2, "the rest": 2}, "shares_within_0.3_eV_of_the_conduction_band_bottom_percent": {"Ru 4d": 72, "O 2p": 20, "In 5s": 4, "In 5p": 1, "the rest": 3}, "shares_of_the_highest_filled_state_percent": {"Ru 4d": 71, "O 2p": 25, "In 5p": 3, "the rest": 1}, "shares_of_the_lowest_empty_state_percent": {"Ru 4d": 73, "O 2p": 16, "In 5s": 4, "In 5p": 2, "the rest": 4}}, "ground_state": {"method": "r²SCAN", "program": "our DFT code", "energy_above_hull_meV_per_atom": 34, "magnetic_order": "antiferromagnetic"}, "notes_on_the_results": {"notes": ["The remaining notes are on the crystal's structure and ground state.", "In its magnetic order, a distortion strains the crystal by up to 0.6% and shifts atoms by up to 0.05 Å, which is averaged out in the structure that is given.", "Without a U, the gap in r²SCAN of a compound with moments on an open d shell can be several times too narrow.", "The ground state leaves out spin–orbit coupling, which is strong on Ru, and can change or remove the moments, and with them the order and any gap."]}, "run_times": {"this_property": ["Our DFT code, r²SCAN single point with density of states (30 atoms, 100 k-points, 486-point k-mesh for the density of states, spin-polarised): 2.5 min on 16 vCPUs (Intel Xeon)."]}}